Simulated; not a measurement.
{"formula": "SrPtGe", "space_group": "I4_1md", "property": "orbital make-up of the electronic states", "method": {"name": "r²SCAN, with Löwdin's projections of the states", "program": "our DFT code", "known_error": "In our tests on 61 crystals, our DFT code and VASP agreed within 0.05 eV on a centre and 1 point on a share nine times in ten, but another choice of orbitals often changes a share by 10 to 60% of itself, and typically moves a centre by 0.1 eV, or by 0.3 for an early metal's d and 0.7 for a metal's p."}, "notes": ["Our DFT code projects the states on free atoms' orbitals, made orthogonal by Löwdin's method, and our own script averages over energy, so counts and shares are approximate.", "A shell's centre is the mean energy of the middle 80% of its filled states, over all its element's atoms, and its marks are the means around their 10% and 90% points. Its count includes its share of the bonds, so a formally empty shell has one too.", "Energies are from the Fermi level, and states are counted down to −12 eV, or −17 for Ge 4s and Ge 4p. A shell may have gaps between its marks, so its centre is a mean and needn't be a level. Weight in a distant band can pull a mark far out, and the centre too.", "Densities of states are of both spins, and are converged to about 5%, except beside narrow peaks and in dips. Those at the Fermi level are averaged over about 0.1 eV, so beside a steep edge they take in its tail.", "The rest of the states lies in shells that aren't named, such as most elements' outer s, or in no orbital, as between the atoms. Most metals' empty p shells aren't projected on, so their neighbours' counts and shares take in part of that weight.", "The empty d shell of Sr is projected on for the shares, and not for the counts.", "The d shell of Sr is wide enough to take in part of the neighbours' states, so its weight at the Fermi level can be too high.", "These states are calculated without spin–orbit coupling, which would split Pt 5d."], "values": {"filled_shells": {"Pt 5d": {"electrons_per_atom": 9.2, "centre_eV": -3.37, "lower_mark_eV": -4.7, "upper_mark_eV": -2.1}, "Ge 4s": {"electrons_per_atom": 1.6, "centre_eV": -8.72, "lower_mark_eV": -9.8, "upper_mark_eV": -2.9}, "Ge 4p": {"electrons_per_atom": 3.2, "centre_eV": -2.79, "lower_mark_eV": -5.1, "upper_mark_eV": -0.5}}, "states_at_the_fermi_level_per_eV_per_atom": 0.37, "mean_states_per_eV_per_atom_in_ranges_from_the_fermi_level": {"−1.5 to 0 eV": 0.49, "−0.3 to 0 eV": 0.25, "0 to 0.3 eV": 0.41, "0 to 1.5 eV": 0.45}, "shares_at_the_fermi_level_percent": {"Ge 4p": 43, "Pt 5d": 25, "Sr 4d": 24, "Ge 4s": 2, "the rest": 6}, "states_at_the_fermi_level_per_eV_per_atom_of_its_element": {"Sr 4d": 0.26, "Pt 5d": 0.28, "Ge 4s": 0.023, "Ge 4p": 0.48}}, "structure": {"cell": {"a": 4.482, "c": 14.186}, "sites": [["Sr", "4a", 0, 0, 0], ["Pt", "4a", 0, 0, 0.4104], ["Ge", "4a", 0, 0, 0.583]], "relaxed_in": "r²SCAN", "starting_structure": "a calculated one from the Alexandria database"}, "ground_state": {"method": "r²SCAN", "program": "our DFT code", "energy_above_hull_meV_per_atom": 47, "magnetic_order": "none"}, "notes_on_the_results": {"notes": ["Within 1.5 eV of the Fermi level the density of states, per eV and atom and averaged over about 0.1 eV, is highest (0.85) at −0.55 eV. It stays above half of that from −1.18 to −0.33 eV. Within 1.5 eV of the Fermi level it is lowest (0.19) at the lower end of that range.", "The remaining notes are on the crystal's structure and ground state.", "The crystal lies 47 meV per atom above another structure of this formula, one from the Materials Project in space group P2_13."]}, "run_times": {"this_property": ["Our DFT code, r²SCAN single point with density of states, 2 runs (6 atoms, 8×8×8 k-mesh, 15×15×15 k-mesh for the density of states): 18 s each on 16 vCPUs (AMD EPYC).", "Of these, the runs added for the analysis of the shells (methods run: r²SCAN) used 4.8 vCPU-minutes.", "Of these, the runs added for the analysis of the Fermi level (methods run: r²SCAN) used 4.8 vCPU-minutes.", "A calculation may also rest on runs that weren't added for it."]}}